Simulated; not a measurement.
{"formula": "Eu3Rh2H12", "space_group": "P-3m1", "property": "relaxed structure and formation energy", "method": {"name": "r²SCAN", "program": "dft", "known_error": "On compounds other than oxides and halides in our tests, it missed measured formation enthalpies by 0.06 eV per atom and volumes by 1.6% on average. Its competing phases and elements may have used any of our builds. Put on one zero, their energies agreed within 0.13 meV per atom in nine of ten, but about one magnetic run in fifty ended in another state."}, "notes": ["A learned potential took the relaxation's first steps, and DFT finished it. No distortion of lower symmetry was looked for, except any that an order of spins or orbitals brings, so the crystal may be unstable against one.", "The hull is built from a list of measured and predicted phases of these elements, in the same method. Most of those were relaxed by a learned potential and then loosely by DFT, which in a few left the potential's cell as it was.", "In our tests the cohesive energies of 22 transition metals missed by 0.4 eV per atom on average, and a compound carries its elements' errors in proportion.", "The formation energy leaves out zero-point energy, which matters with so much hydrogen.", "A label such as Eu1 counts that element's sites, in the structure's order.", "The formation energy is relative to distorted bcc Eu (antiferromagnetic in r²SCAN), fcc Rh and H₂ molecules.", "Our list of phases has no other structure of this formula, so none was compared.", "r²SCAN can make the volume of a compound of divalent Eu 5% too small.", "r²SCAN can choose the wrong magnetic order, or give one to a crystal that really has none."], "structure": {"cell": {"a": 5.063, "c": 8.431}, "sites": [["Eu", "1a", 0, 0, 0], ["Eu", "2d", "1/3", "2/3", 0.3628], ["Rh", "2d", "1/3", "2/3", 0.7517], ["H", "6i", 0.1775, 0.8225, 0.6377], ["H", "6i", 0.4852, 0.5148, 0.868]], "relaxed_in": "r²SCAN", "before_relaxation": {"source": "a guess, made by putting other elements into another crystal's structure, and relaxing or resizing it with learned potentials", "space_group": "P-3m1", "cell": {"a": 5.088, "c": 8.387}, "sites": [["Eu", "1a", 0, 0, 0], ["Eu", "2d", "1/3", "2/3", 0.3605], ["Rh", "2d", "1/3", "2/3", 0.7501], ["H", "6i", 0.179, 0.821, 0.6343], ["H", "6i", 0.4855, 0.5145, 0.8666]]}}, "values": {"formation_energy_eV_per_atom": -0.589, "energy_above_hull_meV_per_atom": 0, "cohesive_energy_eV_per_atom": 3.26, "band_gap_eV": 0.07, "gap_is_direct": false, "least_direct_gap_eV": 0.08, "density_g_per_cm3": 5.98, "volume_Å3_per_atom": 11.01, "magnetic_order": "ferromagnetic", "kind_of_order_is_decided_in_this_method": true, "net_moment_μB_per_formula_unit": 21.0, "dimensions_of_bonding": 3, "is_polar": false, "nearest_neighbours_Å": {"Rh–H": 1.65, "Eu–H": 2.51}, "neighbours": {"Eu1": "12 H at 2.77 Å", "Eu2": "12 H (3 at 2.51, 6 at 2.53 and 3 at 2.69 Å), 4 Rh (3 at 3.08 and 1 at 3.28 Å) and 3 Eu at 3.73 Å [EuH₁₂ cuboctahedron]", "Rh": "6 H (3 at 1.65 and 3 at 1.67 Å) and 4 Eu (3 at 3.08 and 1 at 3.28 Å) [RhH₆ octahedron]", "H1": "1 Rh at 1.67 Å and 3 Eu (2 at 2.53 and 1 at 2.69 Å)", "H2": "1 Rh at 1.65 Å and 3 Eu (1 at 2.51 and 2 at 2.77 Å)"}, "lowest_mixture_of_other_formulas": [{"formula": "Eu2RhH7", "space_group": "C2/c", "share_of_atoms": 0.588, "formation_energy_eV_per_atom": -0.613, "structure_is_by_analogy": true}, {"formula": "EuRhH5", "space_group": "P2_12_12_1", "share_of_atoms": 0.412, "formation_energy_eV_per_atom": -0.509, "structure_is_by_analogy": true}], "energy_above_that_mixture_meV_per_atom": -18}, "notes_on_the_results": {"notes": ["Through its 12 H, Eu1 shares edges with 12 Eu and 6 Rh. Through its 12 H, Eu2 shares faces with 3 Eu and 4 Rh, edges with 3 Eu, and corners with 6 Eu. Through its 6 H, Rh shares faces with 4 Eu, and edges with 3 Eu.", "The relaxed crystal is itself among the listed phases, one built by analogy with a form of Ba₃Ir₂H₁₂.", "The band gap is indirect, from a point near k = (0.26, 0.23, 0.5) to M. Both edges of the gap belong to the majority spin. The least direct gap within one spin lies at M. r²SCAN puts europium's filled 4f states too high, so the real gap may be much wider than r²SCAN's. Here k is in the reciprocal axes of the conventional cell."]}, "run_times": {"relaxation_and_ground_state": ["The learned potential PET-OMat, first guess at the structure, which DFT may not use (17 atoms): 8 s on 4 vCPUs (AMD EPYC).", "r²SCAN single point (17 atoms, 75 k-points, spin-polarised): 7 s on 4 vCPUs (AMD EPYC).", "r²SCAN single point, 12 runs (spin-polarised): from 4 s (17 atoms, 288 k-points, light settings) to 48 s (68 atoms, 72 k-points, light settings) on 16 vCPUs, summing to 4.3 min.", "r²SCAN relaxation, 2 runs (17 atoms, spin-polarised): 8 s (144 k-points, 7 steps) and 16 s (243 k-points, 2 steps) on 16 vCPUs.", "r²SCAN single point with band energies, 2 runs (17 atoms, 576 k-points, spin-polarised): 14 s (bands at 35 k-points) and 17 s (bands at 175 k-points) on 16 vCPUs.", "Together these used 84 vCPU-minutes."]}}